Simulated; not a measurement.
{"formula": "Rb2AcNpO6", "space_group": "Fm-3m", "property": "refractive index and optical absorption", "method": {"name": "r²SCAN with spin–orbit coupling, by independent particles, with the shift that would give HSE06's gap without the coupling, and without excitons, local fields or phonons", "program": "dft", "known_error": "In our tests it missed 15 measured gaps of compounds of Tl, Pb or Bi by 0.4 eV on average, mostly too low, and eight refractive indices were 4% too high."}, "notes": ["Each transition is smeared by 0.1 eV, which limits how well an onset is placed.", "The remaining notes are on the crystal's structure and ground state.", "Where empty 5f levels set the gap, that in r²SCAN can be far narrower than a hybrid functional's, and we haven't tested it against measurement.", "With spin–orbit coupling a gap in r²SCAN is usually too narrow, so it needn't be nearer the real one than the gap without."], "caution": "Some of these results are doubtful; see the notes after them.", "values": {"refractive_index_at_long_wavelengths": 1.97, "electronic_permittivity": 3.88, "refractive_index_at_589_nm": 2.03, "abbe_number": null, "onset_of_direct_absorption_at_1_per_μm_eV": 3.27, "onset_above_band_gap_eV": 0.74, "onset_of_direct_absorption_at_10_per_μm_eV": 4.46, "direct_absorption_at_589_nm_per_μm": 0, "efficiency_of_an_ideal_solar_cell_0.5_μm_thick_by_direct_absorption_percent": 3.5}, "structure": {"cell": {"a": 8.987}, "sites": [["Rb", "8c", 0.25, 0.25, 0.25], ["Ac", "4a", 0, 0, 0], ["Np", "4b", 0.5, 0.5, 0.5], ["O", "24e", 0.2752, 0, 0]], "relaxed_in": "r²SCAN", "starting_structure": "a calculated one from the Alexandria database"}, "ground_state": {"method": "r²SCAN", "program": "dft", "energy_above_hull_meV_per_atom": 14, "magnetic_order": "none"}, "notes_on_the_results": {"notes": ["Every transition is moved up by 1.74 eV, which without the coupling would make the least direct gap 3.01 eV, as in HSE06. The coupling narrows r²SCAN's least direct gap by 0.47 eV, to 0.81 eV, which the shift makes 2.54 eV. It narrows r²SCAN's band gap by 0.48 eV, and the same change turns the 3.01 eV in HSE06 into 2.53 eV.", "Direct absorption that is under 1 per μm, but can still matter in a thick piece, begins at the least direct gap of 2.54 eV.", "Up to 10 eV, the mean ε₂, smoothed by 0.1 eV, has 5 peaks, of which the lowest in energy and the most prominent are 0.70 at 3.5 eV, 4.7 at 4.7 eV, 2.8 at 6.2 eV and 5.1 at 7.2 eV.", "The index rises by 0.0571 from 656 to 486 nm, for an Abbe number of 18.1, which doesn't count, since the crystal absorbs at or near those wavelengths.", "Sunlight (AM1.5G) offers 5.9 mA/cm² above the band gap of 2.53 eV, of which a film 500 nm thick on a mirror, with no reflection at its front, absorbs 1.7. With only the radiative loss of a perfect absorber with that gap, a film's efficiency would be 3.5%. That is as uncertain as the absorption near the edge.", "Without the coupling, by the same functional and shift, absorption would reach 1 per μm at 4.06 eV, which is 1.05 eV above its band gap of 3.01 eV; the index at 589 nm would be 2.04; the Abbe number would be 21.2; a film's efficiency would be 0.2%.", "With an empty 5f shell, the real absorption can begin far under HSE06's gap. UO₃'s begins about 1 eV under it (Wei et al., Chem. Sci. 16, 6744, 2025), and uranyl salts absorb from 2.5 eV (Skrodzki et al., Sci. Rep. 8, 11629, 2018), though our HSE06 gives UO₂F₂ a gap of 5.0 eV. The shift exceeds the unshifted direct gap with the coupling, so the strength of the absorption near the edge is uncertain. r²SCAN misplaces the f levels of Np, so the transitions from or to them are unreliable."]}, "run_times": {"this_property": ["r²SCAN single point (10 atoms, 4×4×4 k-mesh): 11 s on 4 vCPUs (Intel Xeon).", "HSE06 single point with band energies (10 atoms, 5×5×5 k-mesh, bands at 3 k-points): 3.1 min on 16 vCPUs (Intel Xeon).", "r²SCAN+SOC single point with band energies (10 atoms, 4×4×4 k-mesh, with a search for the band edges over many further k-points): 39 s on 16 vCPUs (Intel Xeon).", "r²SCAN+SOC single point with independent-particle optics (10 atoms, 6×6×6 k-mesh, 30×30×30 k-mesh for the optics, 122 empty bands): 41 min on 32 vCPUs (Intel Xeon).", "r²SCAN single point with independent-particle optics (10 atoms, 6×6×6 k-mesh, 30×30×30 k-mesh for the optics, 61 empty bands): 99 s on 16 vCPUs (AMD EPYC).", "r²SCAN single point with independent-particle optics (10 atoms, 5×5×5 k-mesh, 61 empty bands, k·p interpolation between the k-points): 46 s on 4 vCPUs (Intel Xeon).", "Together these used 23 vCPU-hours."]}}